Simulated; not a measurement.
{"formula": "SrV2O6", "space_group": "Pnma", "property": "relaxed structure and formation energy", "method": {"name": "r²SCAN", "program": "dft", "known_error": "On oxides and halides in our tests, it missed measured formation enthalpies by 0.07 eV per atom and volumes by 1% on average. Its competing phases and elements may have used one too. Put on one zero, their energies agreed within 0.13 meV per atom in nine of ten, but about one magnetic run in fifty ended in another state."}, "notes": ["A learned potential took the relaxation's first steps, and DFT finished it. No distortion of lower symmetry was looked for, except any that an order of spins or orbitals brings, so the crystal may be unstable against one.", "The hull is built from a list of measured and predicted phases of these elements, in the same method. Most of those were relaxed by a learned potential and then loosely by DFT, which in a few left the potential's cell as it was.", "In our tests the cohesive energies of 22 transition metals missed by 0.4 eV per atom on average, and a compound carries its elements' errors in proportion.", "A label such as V1 counts that element's sites, in the structure's order.", "The formation energy is relative to fcc Sr (ferromagnetic in r²SCAN, unlike the real metal; the moments lower that metal by about 8 meV per Sr atom), bcc V and O₂ molecules.", "In our tests on thirteen oxides of pentavalent V, the gap in r²SCAN was from 13% narrower than the measured one to 30% wider, and more often wider."], "values": {"formation_energy_eV_per_atom": -2.821, "energy_above_hull_meV_per_atom": 0, "cohesive_energy_eV_per_atom": 5.95, "band_gap_eV": 3.09, "gap_is_direct": false, "least_direct_gap_eV": 3.11, "density_g_per_cm3": 4.22, "volume_Å3_per_atom": 12.48, "magnetic_order": "none", "dimensions_of_bonding": 3, "is_polar": false, "nearest_neighbours_Å": {"V–O": 1.6, "Sr–O": 2.56}, "neighbours": {"Sr": "9 O at 2.56 to 2.92 Å", "V1 and V2": "5 O (2 at 1.60 to 1.69 and 3 at 1.91 to 2.05 Å, the nearest two 107 to 110° apart) [distorted VO₅ square pyramid; more O from 2.66 Å]", "O1": "3 V (2 at 1.91 and 1 at 2.03 Å)", "O2 and O6": "1 V at 1.64 to 1.66 Å and 2 Sr at 2.62 to 2.63 Å", "O3": "1 V at 1.60 Å and 1 Sr at 2.56 Å", "O4": "3 V (2 at 1.91 and 1 at 2.05 Å) and 1 Sr at 2.92 Å", "O5": "1 V at 1.69 Å and 3 Sr (2 at 2.58 and 1 at 2.61 Å)"}, "shortest_distances_of_other_pairs_Å": {"V–V": 3.04, "Sr–V": 3.46, "Sr–Sr": 3.65}, "lowest_mixture_of_other_formulas": [{"formula": "Sr2V2O7", "space_group": "P4_1", "share_of_atoms": 0.611, "formation_energy_eV_per_atom": -3.033}, {"formula": "V2O5", "space_group": "P4/n", "share_of_atoms": 0.389, "formation_energy_eV_per_atom": -2.478, "structure_is_from": "our own calculations"}], "energy_above_that_mixture_meV_per_atom": -3}, "measured": ["Measured at an unlisted temperature: a = 9.694 Å, b = 3.688 Å and c = 12.575 Å (Kristallografiya 34, 1392, 1989; COD 1540209). The relaxed volume is 0.1% smaller. In the measured cell, the relaxed fractional coordinates put every atom within 0.10 Å of its measured place.", "Measured: volume 12.49 Å³/atom (diffraction)."], "structure": {"cell": {"a": 9.688, "b": 3.645, "c": 12.72}, "sites": [["Sr", "4c", 0.1338, 0.25, 0.1175], ["V", "4c", 0.0025, 0.25, 0.6327], ["V", "4c", 0.2427, 0.25, 0.4065], ["O", "4c", 0.0336, 0.25, 0.4036], ["O", "4c", 0.171, 0.25, 0.6082], ["O", "4c", 0.2818, 0.25, 0.284], ["O", "4c", 0.308, 0.25, 0.9306], ["O", "4c", 0.3927, 0.25, 0.4749], ["O", "4c", 0.4744, 0.25, 0.7399]], "relaxed_in": "r²SCAN", "before_relaxation": {"source": "a measured one from the Crystallography Open Database", "space_group": "Pnma", "cell": {"a": 9.694, "b": 3.688, "c": 12.575}, "sites": [["Sr", "4c", 0.1325, 0.25, 0.1193], ["V", "4c", 0.0018, 0.25, 0.6256], ["V", "4c", 0.2441, 0.25, 0.4111], ["O", "4c", 0.0332, 0.25, 0.4108], ["O", "4c", 0.1739, 0.25, 0.6079], ["O", "4c", 0.2829, 0.25, 0.2856], ["O", "4c", 0.3026, 0.25, 0.9358], ["O", "4c", 0.3967, 0.25, 0.4786], ["O", "4c", 0.4706, 0.25, 0.7453]]}}, "notes_on_the_results": {"notes": ["Through its 9 O, Sr shares faces with 2 Sr, edges with 2 Sr and 2 V, and corners with 7 V. Through its 5 O, V1 shares edges with 2 V, and corners with 5 Sr and 2 V (V–O–V 145°). Through its 5 O, V2 shares edges with 2 Sr and 2 V, and corners with 2 Sr and 2 V (V–O–V 145°).", "The V₂O₅ in the mixture lies 12 meV per atom below a measured form, which is in space group Pmmn (COD 2020756).", "Another structure of this formula, one built by analogy with a form of BaV₂O₆, in space group C222, lies 4 meV per atom above the crystal, which counts as a tie, and its volume is about 16% larger.", "The relaxed crystal is itself among the listed phases, one from the Materials Project, and the Materials Project or the COD lists a sample in its space group.", "No moments survive from a start with parallel spins.", "The band gap is indirect, from a point near k = (0, 0.28, 0) to a point near k = (0, 0.43, 0). At their nearest, the two edges' k-points lie 0.25 Å⁻¹ apart. The least direct gap lies at a point near k = (0, 0.43, 0). Here k is in the reciprocal axes of the conventional cell."]}, "run_times": {"relaxation_and_ground_state": ["The learned potential PET-OMat, first guess at the structure, which DFT may not use (36 atoms): 9 s on 4 vCPUs (AMD EPYC).", "r²SCAN single point (36 atoms, 20 k-points, spin-polarised): 18 s on 4 vCPUs (AMD EPYC).", "r²SCAN single point (36 atoms, 84 k-points): 8 s on 16 vCPUs (AMD EPYC).", "r²SCAN relaxation (36 atoms, 20 k-points, 7 steps): 9 s on 16 vCPUs (AMD EPYC).", "r²SCAN single point with band energies, 3 runs (36 atoms, 20 k-points): from 8 s (bands at 22 k-points) to 14 s (bands at 68 k-points) on 16 vCPUs (AMD EPYC), summing to 31 s.", "Together these used 15 vCPU-minutes."]}}